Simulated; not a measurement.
{"fragment": "SiH3", "formula": "SiH3", "covered_by": "(EtCp)*, 3 in the cell, or 1.9 a nm²", "abbreviations": {"EtCp": "ethylcyclopentadienyl, C7H9"}, "face": "CoSi(100)", "about": "Part of a network of reactions for the thermal atomic layer deposition of CoSi on itself. The slab was cut from the crystal at rev-vdW-DF2's lattice (a = 4.419 Å), and is 7.5 Å thick, with its lowest 50% of atoms held and Co and Si outermost. In rev-vdW-DF2 it had the lowest surface energy, by only 1 to 3%, of 29 endings of 6 low-index faces that aren't polar, each in its smallest cell, at chemical potentials midway between those of the film's equilibria with its two neighbouring solids. In rev-vdW-DF2's tests of this slab with Cl, CO and an adatom, a finer k-mesh than the energies' moved an energy of adsorption by up to 0.008 eV (0.5%), a wider cell (where the site was the same) by 0.005 eV (0.3%), and more held layers by 0.01 eV (0.7%), where the percentages are of those energies' mean size. The clean slab has no moment in rev-vdW-DF2, but r²SCAN+rVV10 has a magnetic state that is 20 meV an atom lower, which isn't used.", "method": "Plane-wave PAW DFT in our DFT code. rev-vdW-DF2 made the structures and vibrations, from starts that learned potentials proposed, and r²SCAN+rVV10, optB88-vdW and RPBE are single points on those structures. optB88-vdW is close kin to rev-vdW-DF2, so their agreement shows little. RPBE has no dispersion, so it binds large fragments too weakly, to the slab and to each other. A star marks what is adsorbed. Energies are electronic, with no zero-point energy unless they say so. PET-MAD ran with D3 dispersion. The slab is Co64Si64, with its lowest 64 atoms held, in a cell of 1.56 nm² by 25 Å, with a dipole correction. Its k-mesh is 2×2 shifted for structures and 2×2 shifted for energies, which are extrapolated from a Gaussian smearing of 0.2 eV. Each energy had a search for lower electronic states. rev-vdW-DF2's also tested for a magnet, and the other methods have spin only where it found one. In a bond or a structure the slab's atoms are marked (s) and the layer's (l), and z is from the slab's highest atom under the layer alone. Atoms count as bonded within 1.22 times the sum of their covalent radii plus 0.1 Å, and hollows of different stacking aren't told apart. Wavenumbers are with the slab held still, so by the reduced mass the stretch of a bond to one of its atoms is too low, by up to about half where that atom is much the lighter. The layer is held still too, so the stretch of a heavy atom's bond to one of its light atoms can be several times too low. The layer's copies are spectators, and whatever the equation names is added to them. Every structure has that same count, which stay whole on the slab but are arranged anew, and its energy is taken against the layer alone, as its own search arranged it, which needn't be the lowest way. What is added can squeeze the spectators into the rest of a small cell, which can cost more than on a wide face at this coverage. Only a metal atom that is added, bare or in a complex, may bond to spectators, and not if one of its ligands is their like. Any other bond to one counts as another species, and so as another step. Whether such a layer would form, or last at a process's temperature, isn't tested here.", "the_layer_alone_in_rev-vdW-DF2": {"copies_by_their_bonds": {"C to 1 Co (×2); C to 1 Si": 3}}, "known_errors": ["Against 9 binding energies of H, O and small molecules on Ru, Rh and Ir, derived from measurements, the mean absolute error was 0.33 eV (29% of the mean size) in rev-vdW-DF2, 0.49 (43%) in r²SCAN+rVV10, 0.33 (29%) in optB88-vdW and 0.29 (25%) in RPBE. In rev-vdW-DF2, all of them were too strong. RPBE's error is mostly that of NH₃ and two alkanes, which it binds too weakly or not at all. In rev-vdW-DF2, 7 differences between them of over 0.2 eV (0.61 on average) were 25% off, and 100% had the right sign. So rev-vdW-DF2 missed our pass mark (0.2 eV and 25%, with differences under 50% off and 85% right in sign). Trends between faces are barely tested. No measured case had a halogen, a precursor or a large ligand, or was on Mo or a compound.", "That check is of clean faces. Among spectators only two values were checked, water's binding among O on Ru and CO's barrier to burning among O on Rh (with 0.44 of a layer, against the measured 0.5), and the mean absolute error was 0.18 eV (20% of the mean size) in rev-vdW-DF2, 0.33 (37%) in r²SCAN+rVV10, 0.18 (21%) in optB88-vdW and 0.27 (30%) in RPBE. These are too few for a pass.", "A lower arrangement may exist. A fragment that is no step's reactant has seldom had such a start.", "Of 161 random states and tops on covered faces, a search twice as long from another seed found one lower by over 0.1 eV for 29 (18%), by 1.12 eV at most, and only a higher one for 25. It found one for 1 of the 2 that had none.", "In 14 random cases with no spin in the narrower cells, VASP's r²SCAN+rVV10 gave the saddles' heights over their two ends within 0.008 eV of this program's on average (1.0% of their mean size), and 0.04 eV at worst."], "search": "The learned potential PET-MAD relaxed 72 starts, and then 32 changes to the lowest. Some were set aside, as it bonded to a spectator (9 starts); it broke up (1 start). Another learned potential relaxed the lowest again. DFT relaxed 4 of the proposed structures.", "reaction": "SiH4(g) → SiH3* + 0.5 H2(g)", "its_energy_eV": {"covered": {"rev-vdW-DF2": -1.31, "r²SCAN+rVV10": -1.52, "optB88-vdW": -1.17, "RPBE": -0.6, "range": "0.92 eV, 80% of their mean size (0.35 eV without RPBE)", "signs": "agree"}, "clean": {"rev-vdW-DF2": -1.21, "r²SCAN+rVV10": -1.45, "optB88-vdW": -1.03, "RPBE": -0.65}}, "rise_from_the_clean_face_eV": {"rev-vdW-DF2": -0.11, "r²SCAN+rVV10": -0.07, "optB88-vdW": -0.14, "RPBE": 0.06, "range": "0.20 eV, of values near zero (0.07 eV without RPBE)", "signs": "differ, but only by RPBE's"}, "in_rev-vdW-DF2": {"bonded": "Si to 2 Co and 2 Si; H to 1 Co", "bonded_on_the_clean_face": "Si to 2 Co and 2 Si; H to 1 Co", "bonds_to_the_slab_Å": {"Si1–Co(s)": [2.26, 2.35], "Si1–Si(s)": [2.78, 2.83], "H2–Co(s)": [1.56]}, "own_bonds_Å": {"Si1–H2": 1.75, "Si1–H3": 1.5, "Si1–H4": 1.51}, "bader_charge_e": 0.02, "bader_charges_e": {"Si1": 1.75, "H2": -0.42, "H3": -0.66, "H4": -0.65}, "work_function_eV": {"the_layer_alone": 4.06, "with_it": 4.12}, "wavenumbers_cm-1": "131 202 320 433 513 604 649 940 991 1709 2008 2097", "to_the_nearest_spectators_Å": ["H2–H(l) 2.21", "H3–H(l) 2.36", "H3–H(l) 2.78"], "structure_Å": "Si1 0.00 0.00 1.33; H2 -1.73 0.24 1.44; H3 0.20 -1.06 2.37; H4 0.40 1.27 2.04; Co(s) 0.73 -0.43 -0.86; Si(s) -0.34 1.78 -0.85; Si(s) -0.89 -2.14 -0.21; Co(s) -1.73 0.07 -0.12; H(l) -3.62 0.56 2.54; H(l) 1.73 -2.75 1.79; H(l) -1.08 -3.52 2.63"}, "notes": ["Some of the clean face's values are from a cell of another width."], "run_times": ["a search for a fragment's layers with the learned potential PET-MAD (288 atoms): 15,707 s on 16 vCPUs (AMD EPYC).", "anneals by molecular dynamics, and relaxations with a learned potential, and not DFT (176 atoms): 137 s on one shared H100.", "relaxations with a learned potential, and not DFT, 2 runs (176 to 180 atoms): 2 s each on one shared H100.", "rev-vdW-DF2 relaxation of a slab in our DFT code, 8 runs (176 to 180 atoms): 183 to 622 s each on 16 vCPUs (AMD EPYC, Intel Xeon).", "rev-vdW-DF2 single point on a slab in our DFT code, with a search for lower electronic states, 4 runs (176 to 180 atoms): 99 to 3,869 s each on 16 vCPUs (AMD EPYC, Intel Xeon).", "a search for a fragment's poses with the learned potential PET-MAD (132 atoms): 204 s on 16 vCPUs (AMD EPYC).", "a search for a fragment's poses among spectators with the learned potential PET-MAD (180 atoms): 1,088 s on 16 vCPUs (Intel Xeon).", "r²SCAN+rVV10 single point on a slab in our DFT code, with a search for lower electronic states, 2 runs (176 to 180 atoms): 273 to 497 s each on 16 vCPUs (AMD EPYC, Intel Xeon).", "optB88-vdW single point on a slab in our DFT code, with a search for lower electronic states, 2 runs (176 to 180 atoms): 53 to 111 s each on 16 vCPUs (AMD EPYC, Intel Xeon).", "RPBE single point on a slab in our DFT code, with a search for lower electronic states, 2 runs (176 to 180 atoms): 42 to 51 s each on 16 vCPUs (AMD EPYC).", "rev-vdW-DF2 force constants of an adsorbate by finite differences in our DFT code (180 atoms): 471 s on 16 vCPUs (AMD EPYC)."]}